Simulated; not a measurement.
{"formula": "Na3RhH6", "space_group": "Pnma", "property": "Seebeck coefficient against doping and temperature", "of": {"carriers": "electrons"}, "method": {"name": "Boltzmann equation at a constant relaxation time, on HSE06's bands with spin–orbit coupling, as our own script fitted them to its levels and r²SCAN's", "program": "The DFT code and BoltzTraP2 26.3.1", "known_error": "In our only tests with gaps over 1 eV in r²SCAN, on three oxides and TiCoSb, whose gaps reach 2.2 eV, it fell short of all 14 measured coefficients, typically by a third."}, "notes": ["BoltzTraP2 interpolated the bands from 189 k-points that symmetry leaves distinct, and misses further points near the edges by about 1 meV.", "Each mass is that of one parabolic band with as many electrons and the same conductivity or Seebeck coefficient.", "The values without an axis are for grains of all orientations side by side.", "While one sign of carrier conducts, the coefficient depends on how the relaxation time changes with energy, and not on its length. The second set of values has scattering in proportion to the density of states, which in doped crystals missed measurements by more, nearly always falling short, and sometimes had the wrong sign.", "The highest power factor is sought among the dopings of 10¹⁷ to 10²¹ per cm³ that give the coefficient the carriers' own sign, and leave the Fermi level within 0.5 eV of the gap.", "Doping only moves the Fermi level in the static crystal's bands, which is crude at 10²¹ per cm³. Phonon drag and polarons are left out, and whether the crystal can be so doped or so heated isn't calculated.", "The remaining notes are on the crystal's structure and ground state.", "The gap in r²SCAN is typically 20 to 30% too narrow, by our tests."], "caution": "Some of these results are doubtful; see the notes after them.", "structure": {"cell": {"a": 9.262, "b": 5.199, "c": 9.531}, "sites": [["Na", "4c", 0.0448, 0.25, 0.1272], ["Na", "4c", 0.2183, 0.25, 0.7505], ["Na", "4c", 0.397, 0.25, 0.0326], ["Rh", "4c", 0.2215, 0.25, 0.3996], ["H", "4c", 0.1263, 0.25, 0.545], ["H", "4c", 0.3118, 0.25, 0.25], ["H", "8d", 0.1093, 0.0308, 0.3372], ["H", "8d", 0.1694, 0.5225, 0.9635]], "relaxed_in": "r²SCAN", "starting_structure": "a calculated one from the Materials Project"}, "values": {"net_doping_per_cm3": [1e+18, 1e+19, 1e+20, 1e+21], "seebeck_coefficient_microvolt_per_K": {"300 K": [-500, -304, -128, -36], "600 K": [-594, -397, -208, -67], "900 K": [-650, -452, -258, -93]}, "seebeck_coefficient_with_scattering_by_density_of_states_microvolt_per_K": {"300 K": [-445, -252, -85, -30], "600 K": [-535, -338, -153, -50], "900 K": [-592, -394, -204, -64]}, "seebeck_coefficient_by_axis_microvolt_per_K": {"a": {"300 K": [-500, -304, -127, -36], "600 K": [-594, -396, -208, -67], "900 K": [-648, -450, -257, -87]}, "b": {"300 K": [-502, -306, -133, -40], "600 K": [-602, -405, -218, -73], "900 K": [-660, -462, -269, -101]}, "c": {"300 K": [-494, -298, -118, -7], "600 K": [-570, -372, -180, -31], "900 K": [-614, -416, -220, -63]}}, "conductivity_over_relaxation_time_1e18_per_ohm_m_s": {"300 K": [0.045, 0.45, 4.3, 33], "600 K": [0.041, 0.41, 4.0, 32], "900 K": [0.038, 0.38, 3.7, 31]}, "conductivity_over_relaxation_time_by_axis_1e18_per_ohm_m_s": {"a": {"300 K": [0.048, 0.48, 4.7, 35], "600 K": [0.044, 0.44, 4.3, 35], "900 K": [0.041, 0.41, 4.0, 33]}, "b": {"300 K": [0.062, 0.62, 6.1, 55], "600 K": [0.06, 0.6, 5.9, 54], "900 K": [0.058, 0.57, 5.7, 53]}, "c": {"300 K": [0.023, 0.23, 2.2, 8.2], "600 K": [0.019, 0.19, 1.8, 8.1], "900 K": [0.015, 0.15, 1.4, 7.8]}}, "fermi_level_above_the_conduction_band_bottom_eV": {"300 K": [-0.08, -0.02, 0.06, 0.29], "600 K": [-0.23, -0.11, 0.03, 0.28], "900 K": [-0.39, -0.21, -0.02, 0.27]}, "conductivity_mass_in_electron_masses": {"300 K": [0.63, 0.63, 0.66, 0.86], "600 K": [0.68, 0.69, 0.71, 0.87], "900 K": [0.74, 0.74, 0.76, 0.9]}, "seebeck_mass_in_electron_masses": {"300 K": [1.1, 1.1, 1.1, 1.2], "600 K": [1.1, 1.1, 1.1, 1.2], "900 K": [1.1, 1.1, 1.1, 1.1]}, "highest_power_factor_over_relaxation_time_1e10_W_per_m_K2_s": {"300 K": 7.1, "600 K": 20, "900 K": 32}, "doping_at_that_power_factor_per_cm3": {"300 K": 1e+20, "600 K": 3e+20, "900 K": 4e+20}, "seebeck_coefficient_at_that_power_factor_microvolt_per_K": {"300 K": -131, "600 K": -136, "900 K": -154}, "gap_of_these_bands_eV": 4.31}, "ground_state": {"method": "r²SCAN", "program": "dft", "energy_above_hull_meV_per_atom": 0, "magnetic_order": "none"}, "notes_on_the_results": {"notes": ["The bands are r²SCAN's, corrected by a fit to HSE06's own levels at 48 k-points. Near the edges the fit misses a point that is left out of it by about 13 meV, on average.", "The bands have a gap of 4.31 eV, against a gap of 3.37 eV in r²SCAN with spin–orbit coupling.", "Within 0.3 eV of their bottom, the conduction bands have minima at a point near k = (0, 0.43, 0) (2 valleys). Here k is in the reciprocal axes of the conventional cell. Near the valence band's top the fit misses one of HSE06's own levels by 33 meV. Valleys with a barrier of under 15 meV between them count as one."]}, "run_times": {"this_property": ["r²SCAN+SOC single point with band energies, 8 runs (40 atoms, 24 k-points): from 29 s (bands at 41 k-points) to 91 s (bands at 24 k-points) on 16 vCPUs (Intel Xeon), summing to 7.2 min.", "Gaussian-process model of a hybrid's correction to the bands, 4 runs: 1 to 3 s each on 4 vCPUs, summing to 8 s.", "HSE06+SOC single point with band energies, 4 runs (40 atoms, 8 k-points, light settings): from 3.6 min to 4.1 min (both of those: bands at 9 k-points) on 32 vCPUs (Intel Xeon), summing to 16 min.", "BoltzTraP2, band interpolation and Boltzmann transport (40 atoms, 24 bands, 189 irreducible k-points): 11 s on 4 vCPUs (Intel Xeon).", "BoltzTraP2, band interpolation and search for valleys (40 atoms, 24 bands, 189 irreducible k-points): 6 s on 4 vCPUs (Intel Xeon).", "Together these used 10 vCPU-hours."]}}